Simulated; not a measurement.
{"material": "amorphous Hf₉₅Si₅ oxynitride with 50% N", "nominal_atomic_percent": {"Hf": 36.54, "N": 30.77, "O": 30.77, "Si": 1.92}, "how_its_cells_were_made": "The learned potential PET-MAD-S 1.6 cooled 6 melts of about 104 atoms (starting temperature 4300 to 4500 K) at 94 to 300 K/ps, with its pressure corrected to DFT's, to 45% of their starting temperature, and then to 300 K in a few ps. VASP, in r²SCAN+rVV10 without spin, then relaxed each glass's atoms and volume at 0 K. Springs kept the hot anions from pairing. So fast a quench leaves more disorder than a real glass has, and the composition may really crystallise or unmix.", "cell": "Number 6 of 6. One cell's values scatter about the glass's.", "atoms_in_the_cell": {"Hf": 38, "N": 32, "O": 32, "Si": 2}, "structure": {"method": "A learned potential's quench, last relaxed in r²SCAN+rVV10 by our DFT code.", "cubic_cell_side_angstrom": 10.87, "positions_angstrom": {"Hf": [[2.23, 2.84, 2.81], [8.87, 9.86, 10.69], [4.79, 1.04, 7.4], [3.39, 8.05, 1.04], [5.49, 6.23, 7.17], [7.75, 3.81, 7.29], [7.38, 9.22, 7.32], [5.31, 4.27, 9.92], [4.68, 5.13, 2.03], [0.52, 1.87, 9.23], [7.75, 1.03, 5.7], [3.15, 10.6, 3.3], [10.7, 5.19, 2.83], [10.76, 4.84, 8.24], [7.18, 1.79, 2.1], [3.75, 1.59, 10.66], [8.91, 6.93, 5.7], [0.61, 0.04, 1.13], [2.74, 3.74, 7.84], [0.66, 8.41, 3.3], [8.52, 9.61, 3.35], [2.38, 5.46, 5.02], [4.82, 3.04, 4.88], [1.54, 1.41, 6.24], [7.18, 1.53, 9.53], [10.71, 9.65, 6.38], [1.49, 9.7, 9.09], [7.72, 6.49, 1.85], [5.53, 7.38, 4.21], [4.96, 9.18, 9.26], [9.37, 3.23, 0.34], [2.07, 4.53, 10.75], [10.17, 2.22, 3.94], [7.5, 6.5, 9.77], [3.44, 9.02, 6.26], [2.42, 6.79, 8.25], [10.45, 7.08, 10.75], [7.5, 4.23, 4.05]], "N": [[7.45, 10.28, 9.29], [4.02, 3.6, 0.68], [6.33, 5.72, 3.23], [0.75, 2.94, 7.45], [3.94, 5.26, 8.71], [8.44, 7.82, 0.3], [6.35, 5.68, 0.45], [6.25, 4.22, 5.82], [5.47, 9.91, 7.23], [8.93, 3.21, 2.56], [10.83, 9.11, 10.3], [2.41, 2.75, 9.6], [9.84, 8.59, 4.59], [2.08, 9.4, 1.98], [5.53, 0.1, 2.8], [6.7, 5.06, 8.48], [9.83, 1.07, 0.04], [0.61, 0.2, 7.8], [6.12, 3.0, 3.19], [5.12, 9.06, 0.54], [4.05, 6.61, 5.55], [1.11, 6.11, 9.63], [5.26, 2.33, 9.17], [5.63, 1.1, 5.34], [3.52, 4.23, 3.67], [0.05, 3.75, 10.03], [4.48, 9.34, 4.46], [6.94, 7.29, 5.97], [1.63, 5.38, 6.95], [1.56, 8.52, 7.32], [0.7, 3.71, 4.16], [3.56, 2.61, 6.5]], "O": [[9.37, 6.03, 9.29], [1.14, 4.14, 1.6], [4.19, 7.13, 2.68], [3.2, 6.06, 0.72], [0.52, 1.45, 2.51], [3.07, 0.07, 6.67], [8.41, 0.8, 3.65], [9.38, 8.19, 7.19], [5.82, 0.87, 0.42], [1.01, 6.52, 4.08], [8.97, 5.86, 3.8], [3.01, 8.41, 9.89], [3.96, 0.04, 9.19], [7.36, 2.83, 0.3], [1.79, 9.47, 4.69], [10.82, 0.68, 5.2], [7.13, 9.92, 4.97], [10.18, 9.67, 2.15], [0.35, 7.0, 1.78], [7.61, 10.36, 1.43], [9.25, 5.17, 6.74], [6.5, 7.77, 8.63], [1.74, 0.46, 10.38], [8.65, 2.84, 5.41], [4.2, 7.83, 7.81], [7.02, 1.78, 7.44], [2.66, 1.43, 4.29], [2.99, 1.16, 1.72], [8.65, 2.96, 8.98], [7.2, 8.17, 2.97], [9.4, 5.36, 1.1], [8.81, 10.62, 6.75]], "Si": [[5.67, 10.53, 4.44], [5.92, 10.31, 1.29]]}}, "density": {"method": "The volume that VASP's r²SCAN+rVV10 gave after the learned potential's quench.", "known_error": "It was 4% from the measured density (root mean square) in 45 oxide glasses and dense films.", "g_per_cm3": 10.1}, "thermal_conductivity": {"method": "Calculated by the harmonic theory of Allen and Feldman, in r²SCAN+rVV10 without spin, by our plane-wave PAW DFT code. That relaxed the cell's atoms again at its volume, to 0.003 eV/Å, and found its force constants by perturbation theory, at 500 eV and Γ. They were interpolated to 4×4×4 wavevectors, with the long-ranged forces of the Born charges. A mode's diffusivity sums its couplings to the others by the heat flux, and we gave that sum's delta function a Gaussian's standard deviation of 1.1 meV, which is four spacings of the lower half of the modes. The modes have Bose–Einstein statistics, and the structure is frozen at every temperature. Anharmonicity, the long free paths of sound waves, any electrons' heat and a film's interfaces are left out.", "known_error": "It usually reads low, and it failed its check on films. For about 55 bulk oxide glasses at room temperature, it gave a median 0.8 of the measured value, and 0.65 to 1.1 for eight in ten. About a quarter of those were measured as diffusivities, which we multiplied by our own heat capacities. For 19 oxide and nitride films the median was 0.8 too, but that range was 0.5 to 1.6, and it predicted the changes between one laboratory's films no better than assuming none. In–Zn and In–Ga–Zn oxides read 0.45 to 0.75, and no oxide of Hf or Zr could be checked. Other temperatures are nearly unchecked, and the cold values can be much lower still, as Si₃N₄'s was at 100 K.", "at_300_k_w_per_m_k": 0.847, "along_x_y_and_z_at_300_k_w_per_m_k": [0.787, 0.908, 0.846], "by_temperature_w_per_m_k": {"100 K": 0.416, "150 K": 0.568, "200 K": 0.689, "250 K": 0.78, "300 K": 0.847, "400 K": 0.932, "500 K": 0.979, "600 K": 1.01}}, "dielectric_response": {"method": "Perturbation theory in r²SCAN+rVV10 by our DFT code, on a shifted 2×2×2 mesh, with the ions' part from the harmonic modes at Γ. One soft mode can dominate that part in a cell.", "known_error": "These weren't themselves checked against measurements. In 356 oxide cells both constants were a median 2% above those of a method in VASP, whose static constant erred by about 25% against measured oxides. That one was 1.6 to 1.8 times too high for five of nine films with much La or Zr, and only 0.4 to 0.6 of the four highest measured constants, those of Nb₂O₅, SrTa₂O₆, LaLuO₃ and a bismuth borate.", "electronic_dielectric_constant": 6.1, "static_dielectric_constant": 25.4, "mean_born_charges_e": {"Hf": 4.93, "N": -3.35, "O": -2.72, "Si": 3.39}}, "notes_on_the_results": {"remarks": ["1 of the 6 melts showed Bragg peaks at first, and ended amorphous only when cooled again, faster."]}, "run_times": ["r²SCAN+rVV10 relaxation, perturbation theory with a field and Allen–Feldman sums in our DFT code (104 atoms): 1,001 s on 16 vCPUs (AMD EPYC)."]}